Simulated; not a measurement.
{"subject": "Diffusion of Ta along the Σ3 (112)[1-10] symmetric tilt boundary of W (bcc)", "series": ["Solutes and the host's own atoms diffusing along the Σ3 (112)[1-10] symmetric tilt boundary of W (bcc), in which the moving element changes", "Diffusion of Ta along grain boundaries of W (bcc), in which the boundary changes", "Diffusion of Ta along the Σ3 (112)[1-10] symmetric tilt boundary of metals, in which the host changes"], "method": "Plane-wave PAW r²SCAN, at a cutoff of 330 eV, with no spin–orbit coupling, zero-point energy, tunnelling or entropy. The periodic cell has 120 sites and one defect, 9.0 Å from its images. Its size is fixed, as are the atoms at its second boundary, 13.0 Å away. The perfect crystal's cell has 128 sites, and meshes that are about as dense. A learned potential proposed the defect's forms and the hops between them, some of several atoms at once, within about 4.5 Å of the boundary. An optimiser of ours then relaxed on r²SCAN's forces the forms that might be lowest, and the forms and saddles of the lowest routes, aiming at 0.03 eV/Å, on 6 k-points and with a Gaussian smearing of 0.25 eV. Those runs had no spin. It passed by those of the host's hops that the potential, corrected by the case's DFT results, put about 0.3 eV or more under their route's top. Hops in which atoms pass from site to site in a ring round the cell were left out. Each relaxed hop was traced from end to end, in steps that move no atom by more than about 1 Å, so a short one may have no points but its ends and its top. No frequencies were calculated. Each energy is a single point on 30 k-points, with a search for lower electronic states, extrapolated from a smearing of 0.15 eV. There the program solves a few k-points and interpolates to the rest, and the search's trials take a coarser mesh. The other methods are such single points on r²SCAN's deciding structures, on 30 k-points, scaled to their own volume of W: PBEsol (330 eV, lengths × 0.9952) and RPBE (330 eV, lengths × 1.0091). Lengths, charges and moments are r²SCAN's. A route is a chain of hops that carries Ta on without end, at least partly along the named direction, and its migration barrier is its highest point over that defect's lowest form. A guest and its vacancy or extra atom travel together, within about half the cell's width, so routes on which they part are left out. Each activation energy counts from the lowest state in its own cell, so where the boundary binds the mover it can have a higher one than the crystal and still carry more. An activation energy adds the cost of forming that defect from the lowest state of Ta in the same cell, with the host's atoms taken from or given to the perfect crystal.", "known_errors": "In random cases without a gap, a second search, twice as hard and on another potential, changed the easiest direction's value by 0.03 eV on average (2% of the mean value), and by over 0.1 eV in 4 of 32, and the other direction's by 0.02 eV on average (1% of the mean value), and by over 0.1 eV in 3 of 32. In tests, mostly of metals' grain boundaries, a new search in a cell of about twice the area changed the easiest direction's value by 0.15 eV on average (8% of the mean value), and by over 0.1 eV in 7 of 12, and the other direction's by 0.13 eV on average (6% of the mean value), and by over 0.1 eV in 3 of 11. One ordered boundary or interface at 0 K isn't a real one, which is more disordered and has many routes.", "lab_check": "This sort missed its lab check, of activation energies in metals. Differences between guests in one metal were off by 0.41 eV, or 148% of their measured size. Differences between metals' self-diffusion were off by 0.50 eV, or 54% of their measured size. Most guests' measurements are of the triple product, which includes segregation, and were compared with the route's top over the guest in the perfect crystal. The median of three of our higher-energy boundaries stood for a polycrystal. Each was taken in its easiest direction, though a real polycrystal needs the harder ones too.", "clean_boundary": {"method": "r²SCAN", "crystal": "bcc", "sigma": 3, "disorientation_deg": 60.0, "energy_J_m2": 0.831, "excess_volume_A": 0.09, "work_of_separation_J_m2": 6.65, "roomiest_hole_radius_A": 1.97, "roomiest_hole_radius_in_the_bulk_A": 1.77, "repeat_in_coincidence_cells": 1, "found_by": "A search of 3,727 trials on interatomic potentials, ranked by the learned PET-MAD, varied the grains' slide, the boundary's number of atoms and its repeat, at the crystal's composition. r²SCAN relaxed the lowest candidates, and this is the lowest of those that ended soundly, or the simplest that ties with it."}, "in_the_perfect_crystal": [{"defect": "Ta on a site", "searched": {"PET-MAD": {"starts": 5, "forms": 1}, "r²SCAN": {"forms": 1}}, "forms": [{"form": "A", "Ta": {"neighbours_A": {"W": [2.76, 2.76, 2.76, 2.76, 2.76, 2.76, 2.76, 2.76, 3.17, 3.17, 3.17, 3.17, 3.17, 3.17]}, "next_atom_beyond_those_A": 4.49, "Voronoi_volume_A3": 16.2, "from_the_nearest_W_site_A": 0.0, "Bader_charge_e": 0.81}, "over_the_lowest_form_eV": {"r²SCAN": 0.0}}], "lowest_form_over_the_lowest_state_of_Ta_here_eV": {"r²SCAN": 0.0, "PBEsol": 0.0, "RPBE": 0.0}}, {"defect": "Ta in place of W, with one W vacancy", "searched": {"PET-MAD": {"starts": 25, "forms": 6, "paths": 15}, "r²SCAN": {"forms": 5, "paths": 2, "further_tops_looked_at": 1}}, "forms": [{"form": "A", "Ta": {"neighbours_A": {"W": [2.76, 2.76, 2.76, 2.76, 2.76, 2.76, 2.76, 2.76, 3.17, 3.17, 3.17, 3.17, 3.2, 3.2]}, "next_atom_beyond_those_A": 4.48, "Voronoi_volume_A3": 16.2, "from_the_nearest_W_site_A": 0.0, "Bader_charge_e": 0.79}, "emptiest_W_site_before_it_was_emptied": {"neighbours_A": {"W": [2.74, 2.74, 2.74, 2.74, 2.74, 2.74, 2.74, 2.74, 3.17, 3.17, 3.17, 3.17, 3.17, 3.17]}, "next_atom_beyond_those_A": 4.48, "Voronoi_volume_A3": 15.9}, "nearest_atom_to_that_site_now_A": 2.71, "Ta_to_that_A": 6.34, "over_the_lowest_form_eV": {"r²SCAN": 0.0}}, {"form": "B", "Ta": {"neighbours_A": {"W": [2.76, 2.76, 2.76, 2.76, 2.76, 2.76, 2.76, 2.78, 3.17, 3.17, 3.17, 3.17, 3.17, 3.19]}, "next_atom_beyond_those_A": 4.48, "Voronoi_volume_A3": 16.2, "from_the_nearest_W_site_A": 0.0, "Bader_charge_e": 0.81}, "emptiest_W_site_before_it_was_emptied": {"neighbours_A": {"W": [2.74, 2.74, 2.74, 2.74, 2.74, 2.74, 2.74, 2.74, 3.17, 3.17, 3.17, 3.17, 3.17, 3.17]}, "next_atom_beyond_those_A": 4.48, "Voronoi_volume_A3": 15.9}, "nearest_atom_to_that_site_now_A": 2.71, "Ta_to_that_A": 5.25, "over_the_lowest_form_eV": {"r²SCAN": 0.01}}, {"form": "C", "Ta": {"neighbours_A": {"W": [2.76, 2.76, 2.76, 2.76, 2.76, 2.76, 2.77, 2.77, 3.16, 3.16, 3.16, 3.16, 3.18, 3.18]}, "next_atom_beyond_those_A": 4.47, "Voronoi_volume_A3": 16.2, "from_the_nearest_W_site_A": 0.01, "Bader_charge_e": 0.82}, "emptiest_W_site_before_it_was_emptied": {"neighbours_A": {"W": [2.74, 2.74, 2.74, 2.74, 2.74, 2.74, 2.74, 2.74, 3.17, 3.17, 3.17, 3.17, 3.17, 3.17]}, "next_atom_beyond_those_A": 4.48, "Voronoi_volume_A3": 15.9}, "nearest_atom_to_that_site_now_A": 2.71, "Ta_to_that_A": 4.47, "over_the_lowest_form_eV": {"r²SCAN": 0.02}}, {"form": "D", "Ta": {"neighbours_A": {"W": [2.74, 2.74, 2.74, 2.78, 2.78, 2.78, 2.84, 3.11, 3.11, 3.11, 3.22, 3.22, 3.22]}, "next_atom_beyond_those_A": 4.38, "Voronoi_volume_A3": 17.9, "from_the_nearest_W_site_A": 0.09, "Bader_charge_e": 0.87}, "emptiest_W_site_before_it_was_emptied": {"neighbours_A": {"W": [2.74, 2.74, 2.74, 2.74, 2.74, 2.74, 2.74, 2.74, 3.17, 3.17, 3.17, 3.17, 3.17, 3.17]}, "next_atom_beyond_those_A": 4.48, "Voronoi_volume_A3": 15.9}, "nearest_atom_to_that_site_now_A": 2.66, "Ta_to_that_A": 2.66, "over_the_lowest_form_eV": {"r²SCAN": 0.03}}, {"form": "E", "Ta": {"neighbours_A": {"W": [2.76, 2.76, 2.76, 2.76, 2.76, 2.76, 2.77, 2.79, 3.17, 3.17, 3.17, 3.18, 3.18, 3.18]}, "next_atom_beyond_those_A": 4.48, "Voronoi_volume_A3": 16.2, "from_the_nearest_W_site_A": 0.01, "Bader_charge_e": 0.81}, "emptiest_W_site_before_it_was_emptied": {"neighbours_A": {"W": [2.74, 2.74, 2.74, 2.74, 2.74, 2.74, 2.74, 2.74, 3.17, 3.17, 3.17, 3.17, 3.17, 3.17]}, "next_atom_beyond_those_A": 4.48, "Voronoi_volume_A3": 15.9}, "nearest_atom_to_that_site_now_A": 2.7, "Ta_to_that_A": 5.48, "over_the_lowest_form_eV": {"r²SCAN": 0.06}}], "lowest_form_over_the_lowest_state_of_Ta_here_eV": {"r²SCAN": 3.57, "PBEsol": 3.39, "RPBE": 3.19}, "main_hops": [{"hop": 1, "between_forms": ["D", "D"], "atoms_that_move_A": [["Ta", 2.57]], "Ta_at_the_top": {"neighbours_A": {"W": [2.7, 2.7, 2.7, 2.7, 2.7, 2.7]}, "next_atom_beyond_those_A": 3.4, "Voronoi_volume_A3": 20.0, "Bader_charge_e": 0.81}, "top_over_its_two_ends_eV": {"r²SCAN": [1.61, 1.61]}, "top_over_the_lowest_form_eV": {"r²SCAN": 1.64}}, {"hop": 2, "between_forms": ["D", "C"], "atoms_that_move_A": [["W", 2.68]], "W_at_the_top": {"neighbours_A": {"W": [2.67, 2.67, 2.67, 2.71, 2.71, 2.71]}, "next_atom_beyond_those_A": 3.23, "Voronoi_volume_A3": 19.6, "Bader_charge_e": 0.09}, "top_over_its_two_ends_eV": {"r²SCAN": [1.88, 1.89]}, "top_over_the_lowest_form_eV": {"r²SCAN": 1.91}}], "lowest_route_in_any_direction": {"hops_in_a_repeat": 7, "repeat_A": 2.74, "highest_hop": 2, "migration_barrier_eV": {"r²SCAN": 1.91, "PBEsol": 1.78, "RPBE": 1.69}}}, {"defect": "Ta as an interstitial, or on a site beside an interstitial W atom", "not_calculated": "The learned potential put this defect's forms, and any routes that it found, over 1 eV above another's."}], "at_the_boundary": [{"defect": "Ta on a site", "searched": {"PET-MAD": {"starts": 20, "forms": 4}, "r²SCAN": {"forms": 4}}, "forms": [{"form": "A", "Ta": {"height_A": 0.0, "neighbours_A": {"W": [2.77, 2.78, 2.8, 2.8, 2.81, 2.81, 2.81, 2.81, 3.19, 3.19, 3.19, 3.19, 3.22, 3.22]}, "next_atom_beyond_those_A": 4.48, "Voronoi_volume_A3": 16.8, "from_the_nearest_W_site_A": 0.01, "Bader_charge_e": 0.83}, "over_the_lowest_form_eV": {"r²SCAN": 0.0}}, {"form": "B", "Ta": {"height_A": 3.93, "neighbours_A": {"W": [2.74, 2.76, 2.76, 2.76, 2.76, 2.76, 2.77, 2.77, 3.15, 3.17, 3.17, 3.17, 3.17, 3.17]}, "next_atom_beyond_those_A": 4.47, "Voronoi_volume_A3": 16.1, "from_the_nearest_W_site_A": 0.01, "Bader_charge_e": 0.82}, "over_the_lowest_form_eV": {"r²SCAN": 0.07}}, {"form": "C", "Ta": {"height_A": 2.63, "neighbours_A": {"W": [2.75, 2.75, 2.76, 2.76, 2.76, 2.77, 2.77, 2.8, 3.16, 3.16, 3.16, 3.17, 3.18, 3.21]}, "next_atom_beyond_those_A": 4.47, "Voronoi_volume_A3": 16.2, "from_the_nearest_W_site_A": 0.01, "Bader_charge_e": 0.81}, "over_the_lowest_form_eV": {"r²SCAN": 0.08}}], "lowest_form_over_the_lowest_state_of_Ta_here_eV": {"r²SCAN": 0.0, "PBEsol": 0.0, "RPBE": 0.0}}, {"defect": "Ta in place of W, with one W vacancy", "searched": {"PET-MAD": {"starts": 111, "forms": 87, "paths": 202}, "r²SCAN": {"forms": 15, "paths": 10, "further_tops_looked_at": 2}}, "forms": [{"form": "A", "Ta": {"height_A": 1.16, "neighbours_A": {"W": [2.75, 2.76, 2.77, 2.79, 2.8, 2.8, 2.89, 3.11, 3.11, 3.24, 3.25, 3.26]}, "next_atom_beyond_those_A": 3.66, "Voronoi_volume_A3": 18.9, "from_the_nearest_W_site_A": 0.21, "Bader_charge_e": 0.8}, "emptiest_W_site_before_it_was_emptied": {"height_A": 1.37, "neighbours_A": {"W": [2.72, 2.73, 2.73, 2.74, 2.74, 2.74, 2.79, 2.79, 3.15, 3.16, 3.16, 3.19, 3.19]}, "next_atom_beyond_those_A": 3.88, "Voronoi_volume_A3": 16.2}, "nearest_atom_to_that_site_now_A": 2.54, "Ta_to_that_A": 2.54, "over_the_lowest_form_eV": {"r²SCAN": 0.0}}, {"form": "B", "Ta": {"height_A": 1.34, "neighbours_A": {"W": [2.7, 2.71, 2.72, 2.81, 2.87, 2.87, 2.93, 3.05, 3.08, 3.08, 3.28, 3.28]}, "next_atom_beyond_those_A": 3.61, "Voronoi_volume_A3": 18.5, "from_the_nearest_W_site_A": 0.22, "Bader_charge_e": 0.83}, "emptiest_W_site_before_it_was_emptied": {"height_A": 1.37, "neighbours_A": {"W": [2.72, 2.73, 2.73, 2.74, 2.74, 2.74, 2.79, 2.79, 3.15, 3.16, 3.16, 3.19, 3.19]}, "next_atom_beyond_those_A": 3.88, "Voronoi_volume_A3": 16.2}, "nearest_atom_to_that_site_now_A": 2.53, "Ta_to_that_A": 2.53, "over_the_lowest_form_eV": {"r²SCAN": 0.09}}, {"form": "C", "Ta": {"height_A": 1.35, "neighbours_A": {"W": [2.72, 2.73, 2.77, 2.77, 2.79, 2.79, 2.85, 3.1, 3.11, 3.2, 3.24, 3.24]}, "next_atom_beyond_those_A": 3.69, "Voronoi_volume_A3": 18.4, "from_the_nearest_W_site_A": 0.09, "Bader_charge_e": 0.84}, "emptiest_W_site_before_it_was_emptied": {"height_A": 1.37, "neighbours_A": {"W": [2.72, 2.73, 2.73, 2.74, 2.74, 2.74, 2.79, 2.79, 3.15, 3.16, 3.16, 3.19, 3.19]}, "next_atom_beyond_those_A": 3.88, "Voronoi_volume_A3": 16.2}, "nearest_atom_to_that_site_now_A": 2.61, "Ta_to_that_A": 2.66, "over_the_lowest_form_eV": {"r²SCAN": 0.12}}, {"form": "D", "Ta": {"height_A": 2.57, "neighbours_A": {"W": [2.74, 2.75, 2.76, 2.76, 2.78, 2.79, 2.86, 3.1, 3.11, 3.13, 3.21, 3.22, 3.23]}, "next_atom_beyond_those_A": 4.34, "Voronoi_volume_A3": 18.0, "from_the_nearest_W_site_A": 0.11, "Bader_charge_e": 0.85}, "emptiest_W_site_before_it_was_emptied": {"height_A": 1.37, "neighbours_A": {"W": [2.72, 2.73, 2.73, 2.74, 2.74, 2.74, 2.79, 2.79, 3.15, 3.16, 3.16, 3.19, 3.19]}, "next_atom_beyond_those_A": 3.88, "Voronoi_volume_A3": 16.2}, "nearest_atom_to_that_site_now_A": 2.6, "Ta_to_that_A": 2.62, "over_the_lowest_form_eV": {"r²SCAN": 0.13}}, {"form": "E", "Ta": {"height_A": 1.33, "neighbours_A": {"W": [2.75, 2.76, 2.76, 2.76, 2.76, 2.77, 2.82, 2.82, 3.16, 3.17, 3.17, 3.17, 3.17]}, "next_atom_beyond_those_A": 3.82, "Voronoi_volume_A3": 16.6, "from_the_nearest_W_site_A": 0.05, "Bader_charge_e": 0.79}, "emptiest_W_site_before_it_was_emptied": {"height_A": 1.37, "neighbours_A": {"W": [2.72, 2.73, 2.73, 2.74, 2.74, 2.74, 2.79, 2.79, 3.15, 3.16, 3.16, 3.19, 3.19]}, "next_atom_beyond_those_A": 3.88, "Voronoi_volume_A3": 16.2}, "nearest_atom_to_that_site_now_A": 2.6, "Ta_to_that_A": 5.23, "over_the_lowest_form_eV": {"r²SCAN": 0.19}}, {"form": "F", "Ta": {"height_A": 1.33, "neighbours_A": {"W": [2.74, 2.75, 2.75, 2.76, 2.77, 2.79, 2.8, 2.8, 3.14, 3.17, 3.17, 3.18, 3.18]}, "next_atom_beyond_those_A": 3.81, "Voronoi_volume_A3": 16.5, "from_the_nearest_W_site_A": 0.04, "Bader_charge_e": 0.74}, "emptiest_W_site_before_it_was_emptied": {"height_A": 1.37, "neighbours_A": {"W": [2.72, 2.73, 2.73, 2.74, 2.74, 2.74, 2.79, 2.79, 3.15, 3.16, 3.16, 3.19, 3.19]}, "next_atom_beyond_those_A": 3.88, "Voronoi_volume_A3": 16.2}, "nearest_atom_to_that_site_now_A": 2.6, "Ta_to_that_A": 3.84, "over_the_lowest_form_eV": {"r²SCAN": 0.24}}, {"form": "G", "Ta": {"height_A": 1.39, "neighbours_A": {"W": [2.72, 2.76, 2.76, 2.78, 2.82, 2.83, 2.96, 3.03, 3.05, 3.14, 3.17, 3.28]}, "next_atom_beyond_those_A": 3.71, "Voronoi_volume_A3": 18.5, "from_the_nearest_W_site_A": 0.19, "Bader_charge_e": 0.84}, "emptiest_W_site_before_it_was_emptied": {"height_A": 2.63, "neighbours_A": {"W": [2.73, 2.73, 2.74, 2.74, 2.74, 2.75, 2.75, 2.78, 3.16, 3.16, 3.16, 3.16, 3.17, 3.21]}, "next_atom_beyond_those_A": 4.47, "Voronoi_volume_A3": 15.9}, "nearest_atom_to_that_site_now_A": 2.59, "Ta_to_that_A": 2.59, "over_the_lowest_form_eV": {"r²SCAN": 0.64}}, {"form": "H", "Ta": {"height_A": 1.31, "neighbours_A": {"W": [2.75, 2.75, 2.76, 2.77, 2.77, 2.77, 2.79, 2.81, 3.17, 3.17, 3.18, 3.19, 3.2]}, "next_atom_beyond_those_A": 3.81, "Voronoi_volume_A3": 16.6, "from_the_nearest_W_site_A": 0.06, "Bader_charge_e": 0.77}, "emptiest_W_site_before_it_was_emptied": {"height_A": 2.63, "neighbours_A": {"W": [2.73, 2.73, 2.74, 2.74, 2.74, 2.75, 2.75, 2.78, 3.16, 3.16, 3.16, 3.16, 3.17, 3.21]}, "next_atom_beyond_those_A": 4.47, "Voronoi_volume_A3": 15.9}, "nearest_atom_to_that_site_now_A": 2.64, "Ta_to_that_A": 4.64, "over_the_lowest_form_eV": {"r²SCAN": 0.74}}], "lowest_form_over_the_lowest_state_of_Ta_here_eV": {"r²SCAN": 3.03, "PBEsol": 2.96, "RPBE": 2.75}, "main_hops": [{"hop": 1, "between_forms": ["B", "C"], "atoms_that_move_A": [["Ta", 2.44]], "Ta_at_the_top": {"height_A": 1.28, "neighbours_A": {"W": [2.69, 2.69, 2.7, 2.82, 2.82, 2.82, 3.09, 3.16, 3.16]}, "next_atom_beyond_those_A": 3.61, "Voronoi_volume_A3": 19.9, "Bader_charge_e": 0.8}, "top_over_its_two_ends_eV": {"r²SCAN": [1.03, 1.0]}, "top_over_the_lowest_form_eV": {"r²SCAN": 1.12}}, {"hop": 2, "between_forms": ["G", "D"], "atoms_that_move_A": [["Ta", 2.48]], "Ta_at_the_top": {"height_A": 2.01, "neighbours_A": {"W": [2.68, 2.71, 2.72, 2.72, 2.73, 2.73]}, "next_atom_beyond_those_A": 3.3, "Voronoi_volume_A3": 19.9, "Bader_charge_e": 0.78}, "top_over_its_two_ends_eV": {"r²SCAN": [0.91, 1.42]}, "top_over_the_lowest_form_eV": {"r²SCAN": 1.55}}, {"hop": 3, "between_forms": ["one that isn't listed", "one that isn't listed"], "atoms_that_move_A": [["W", 2.47]], "W_at_the_top": {"height_A": 0.3, "neighbours_A": {"W": [2.64, 2.64, 2.78, 2.78, 2.78, 2.96, 3.15, 3.25, 3.25]}, "next_atom_beyond_those_A": 3.35, "Voronoi_volume_A3": 20.1, "Bader_charge_e": 0.14}, "top_over_the_lowest_form_eV": {"r²SCAN": 1.8}}, {"hop": 4, "between_forms": ["B", "F"], "atoms_that_move_A": [["W", 2.46]], "W_at_the_top": {"height_A": 0.35, "neighbours_A": {"W": [2.65, 2.65, 2.77, 2.78, 2.78, 3.0, 3.22, 3.22], "Ta": [3.07]}, "next_atom_beyond_those_A": 3.43, "Voronoi_volume_A3": 20.1, "Bader_charge_e": 0.08}, "top_over_its_two_ends_eV": {"r²SCAN": [1.73, 1.58]}, "top_over_the_lowest_form_eV": {"r²SCAN": 1.82}}, {"hop": 5, "between_forms": ["one that isn't listed", "one that isn't listed"], "atoms_that_move_A": [["W", 2.61]], "W_at_the_top": {"height_A": 2.09, "neighbours_A": {"W": [2.65, 2.69, 2.7, 2.7, 2.71, 2.74]}, "next_atom_beyond_those_A": 3.17, "Voronoi_volume_A3": 19.4, "Bader_charge_e": 0.06}, "top_over_the_lowest_form_eV": {"r²SCAN": 1.84}}, {"hop": 6, "between_forms": ["one that isn't listed", "G"], "atoms_that_move_A": [["W", 2.59]], "W_at_the_top": {"height_A": 2.11, "neighbours_A": {"W": [2.65, 2.69, 2.7, 2.71, 2.73, 2.75]}, "next_atom_beyond_those_A": 3.14, "Voronoi_volume_A3": 19.4, "Bader_charge_e": 0.06}, "top_over_the_lowest_form_eV": {"r²SCAN": 1.86}}, {"hop": 7, "between_forms": ["H", "E"], "atoms_that_move_A": [["W", 2.62]], "W_at_the_top": {"height_A": 2.09, "neighbours_A": {"W": [2.66, 2.68, 2.69, 2.7, 2.71, 2.73]}, "next_atom_beyond_those_A": 3.18, "Voronoi_volume_A3": 19.4, "Bader_charge_e": 0.09}, "top_over_its_two_ends_eV": {"r²SCAN": [1.16, 1.72]}, "top_over_the_lowest_form_eV": {"r²SCAN": 1.91}}], "lowest_route_along_[1-10]": {"hops_in_a_repeat": 18, "repeat_A": {"[1-10]": 4.48, "[11-1]": 0.0}, "highest_hop": 7, "migration_barrier_eV": {"r²SCAN": 1.91, "PBEsol": 1.78, "RPBE": 1.71}}, "lowest_route_along_[11-1]": {"hops_in_a_repeat": 7, "repeat_A": {"[1-10]": 0.0, "[11-1]": 2.74}, "highest_hop": 4, "migration_barrier_eV": {"r²SCAN": 1.82, "PBEsol": 1.64, "RPBE": 1.6}}}, {"defect": "Ta as an interstitial, or on a site beside an interstitial W atom", "not_calculated": "The learned potential put this defect's forms, and any routes that it found, over 1 eV above another's."}], "result": {"in the perfect crystal": {"carried_in_r²SCAN_by": "Ta in place of W, with one W vacancy", "activation_energy_eV": {"r²SCAN": 5.48, "PBEsol": 5.17, "RPBE": 4.88}}, "along [1-10]": {"carried_in_r²SCAN_by": "Ta in place of W, with one W vacancy", "activation_energy_eV": {"r²SCAN": 4.93, "PBEsol": 4.74, "RPBE": 4.46}}, "along [11-1]": {"carried_in_r²SCAN_by": "Ta in place of W, with one W vacancy", "activation_energy_eV": {"r²SCAN": 4.85, "PBEsol": 4.6, "RPBE": 4.35}}, "segregation_energy_eV_negative_if_bound": {"r²SCAN": 0.02, "PBEsol": 0.05, "RPBE": 0.03}, "easiest_top_over_the_lowest_state_in_the_perfect_crystal_eV": {"r²SCAN": 4.87, "PBEsol": 4.65, "RPBE": 4.39}, "easiest_direction_less_the_perfect_crystal_eV": {"r²SCAN": -0.63, "PBEsol": -0.57, "RPBE": -0.53}, "agreement": "The methods agree on the sign. In r²SCAN, PBEsol and RPBE the activation energy is lower along the boundary. They span 0.10 eV, or 16% of the largest.", "with_the_segregation_energy_counted": {"about": "That difference plus the segregation energy is the change in the activation energy of the flux of Ta, while it's dilute and in equilibrium with the perfect crystal. A strongly bound one soon fills its sites, and then gains less.", "easiest_direction_less_the_perfect_crystal_eV": {"r²SCAN": -0.61, "PBEsol": -0.52, "RPBE": -0.5}, "agreement": "The methods agree on the sign. In r²SCAN, PBEsol and RPBE that flux has a lower activation energy along the boundary. They span 0.11 eV, or 18% of the largest."}, "log10_rates": {"about": "The common logarithm of (kT/h) exp(−E/kT), per second, with that activation energy as E. The prefactor is assumed, and entropies and correlation are left out, so it may be off by a few powers of ten.", "at_100_C": {"easiest direction": {"r²SCAN": -52.6, "PBEsol": -49.2, "RPBE": -45.9, "spread": 6.7}, "perfect crystal": {"r²SCAN": -61.1, "PBEsol": -56.9, "RPBE": -53.0, "spread": 8.1}}, "at_400_C": {"easiest direction": {"r²SCAN": -23.2, "PBEsol": -21.3, "RPBE": -19.4, "spread": 3.8}, "perfect crystal": {"r²SCAN": -27.9, "PBEsol": -25.6, "RPBE": -23.4, "spread": 4.5}}}}, "structures": {"of": "Ta in place of W, with one W vacancy, at the boundary, relaxed in r²SCAN", "cell_A": [[8.9633, 0.0, 0.0], [4.4816, 8.2333, 0.0], [0.0, 0.0, 26.0521]], "boundary_at_z_A": 13.03, "symbols": "W W W W W W W W W W W W W W W W W W W W W W W W W W W W W W W W W W W W W W W W W W W W W W W W W W W W W W W W W W W W W W W W W W W W W W W W W W W W W W W W W W W W W W W W W W W W W W W W W W W W W W W W W W W W W W W W W W W W W W Ta", "lowest_form_A": [[0.0, 0.48, 0.0], [2.24, 2.29, 1.37], [2.24, 2.29, 24.68], [4.48, 0.48, 0.0], [6.72, 2.29, 1.37], [6.72, 2.29, 24.68], [4.48, 3.22, 0.0], [6.72, 5.03, 1.37], [6.72, 5.03, 24.68], [4.48, 5.97, 0.0], [6.72, 7.78, 1.37], [6.72, 7.78, 24.68], [8.96, 3.22, 0.0], [11.2, 5.03, 1.37], [11.2, 5.03, 24.68], [8.96, 5.97, 0.0], [11.2, 7.78, 1.37], [11.2, 7.78, 24.68], [0.0, 1.38, 2.64], [2.24, 0.46, 3.94], [0.0, 2.29, 5.23], [2.24, 1.38, 6.53], [0.0, 0.47, 7.83], [2.24, 2.29, 9.14], [0.01, 1.38, 10.41], [-0.02, 2.27, 13.06], [0.03, 1.34, 15.63], [2.24, 2.26, 16.92], [0.0, 0.46, 18.23], [2.24, 1.37, 19.53], [-0.0, 2.28, 20.83], [2.24, 0.45, 22.11], [0.0, 1.38, 23.42], [4.48, 1.38, 2.64], [6.72, 0.46, 3.94], [4.48, 2.29, 5.23], [6.72, 1.38, 6.53], [4.48, 0.47, 7.83], [6.73, 2.3, 9.11], [4.48, 1.38, 10.41], [6.73, 0.47, 11.67], [4.51, 2.27, 13.06], [6.73, 0.45, 14.42], [4.46, 1.34, 15.63], [6.73, 2.28, 16.94], [4.48, 0.46, 18.23], [6.72, 1.36, 19.52], [4.48, 2.28, 20.83], [6.72, 0.45, 22.12], [4.48, 1.38, 23.42], [4.48, 4.13, 2.64], [6.72, 3.2, 3.94], [4.49, 5.04, 5.23], [6.72, 4.12, 6.53], [4.48, 3.22, 7.82], [6.73, 5.04, 9.11], [4.49, 4.12, 10.4], [6.73, 3.21, 11.66], [4.49, 5.02, 13.04], [6.73, 3.22, 14.39], [4.48, 4.1, 15.66], [6.73, 5.03, 16.94], [4.48, 3.2, 18.23], [6.72, 4.11, 19.52], [4.49, 5.03, 20.83], [6.72, 3.19, 22.12], [4.48, 4.12, 23.42], [4.48, 6.87, 2.64], [6.72, 5.94, 3.94], [4.48, 7.78, 5.23], [6.72, 6.87, 6.53], [4.48, 5.96, 7.82], [6.73, 7.79, 9.13], [4.5, 6.87, 10.42], [6.73, 5.96, 11.68], [4.43, 7.75, 13.05], [6.73, 5.99, 14.4], [4.5, 6.85, 15.65], [6.73, 7.78, 16.92], [4.48, 5.94, 18.24], [6.72, 6.86, 19.52], [4.48, 7.77, 20.82], [6.72, 5.94, 22.11], [4.48, 6.87, 23.42], [8.96, 4.13, 2.64], [11.2, 3.2, 3.94], [8.96, 5.04, 5.23], [11.21, 4.12, 6.53], [8.97, 3.22, 7.82], [11.21, 5.05, 9.11], [8.96, 4.12, 10.4], [11.21, 3.26, 11.68], [8.96, 5.02, 13.04], [11.21, 3.15, 14.39], [8.97, 4.1, 15.66], [11.21, 5.03, 16.94], [8.97, 3.2, 18.23], [11.21, 4.11, 19.52], [8.96, 5.03, 20.83], [11.2, 3.2, 22.12], [8.96, 4.12, 23.42], [8.96, 6.87, 2.64], [11.2, 5.94, 3.94], [8.96, 7.78, 5.23], [11.21, 6.87, 6.52], [8.97, 5.96, 7.82], [11.21, 7.79, 9.11], [8.96, 6.87, 10.42], [11.21, 5.96, 11.65], [9.02, 7.75, 13.05], [11.21, 5.9, 14.39], [8.95, 6.85, 15.65], [11.21, 7.76, 16.95], [8.97, 5.94, 18.24], [11.21, 6.85, 19.53], [8.96, 7.77, 20.82], [11.2, 5.94, 22.12], [8.96, 6.87, 23.42], [2.25, 0.51, 11.86]], "top_of_the_easiest_route_A": [[0.0, 0.48, 0.0], [2.24, 2.29, 1.37], [2.24, 2.29, 24.68], [4.48, 0.48, 0.0], [6.72, 2.29, 1.37], [6.72, 2.29, 24.68], [4.48, 3.22, 0.0], [6.72, 5.03, 1.37], [6.72, 5.03, 24.68], [4.48, 5.97, 0.0], [6.72, 7.78, 1.37], [6.72, 7.78, 24.68], [8.96, 3.22, 0.0], [11.2, 5.03, 1.37], [11.2, 5.03, 24.68], [8.96, 5.97, 0.0], [11.2, 7.78, 1.37], [11.2, 7.78, 24.68], [0.0, 1.38, 2.64], [2.24, 0.46, 3.94], [0.0, 2.3, 5.23], [2.24, 1.39, 6.53], [-0.0, 0.48, 7.82], [2.24, 2.32, 9.14], [0.01, 1.4, 10.41], [-0.07, 2.2, 13.03], [2.24, 0.49, 14.42], [0.01, 1.35, 15.65], [2.24, 2.28, 16.93], [-0.0, 0.44, 18.24], [2.24, 1.37, 19.52], [-0.0, 2.28, 20.82], [2.24, 0.45, 22.12], [-0.0, 1.38, 23.42], [4.48, 1.38, 2.64], [6.72, 0.46, 3.94], [4.48, 2.3, 5.23], [6.72, 1.39, 6.52], [4.49, 0.48, 7.82], [6.72, 2.31, 9.11], [4.48, 1.4, 10.41], [6.72, 0.47, 11.65], [4.56, 2.21, 13.03], [6.72, 0.42, 14.4], [4.47, 1.35, 15.65], [6.72, 2.27, 16.94], [4.49, 0.44, 18.24], [6.72, 1.36, 19.53], [4.48, 2.28, 20.82], [6.72, 0.45, 22.11], [4.48, 1.38, 23.42], [4.48, 4.13, 2.64], [6.72, 3.2, 3.94], [4.48, 5.04, 5.23], [6.72, 4.13, 6.53], [4.48, 3.23, 7.83], [6.72, 5.05, 9.11], [4.46, 4.12, 10.43], [6.72, 3.24, 11.65], [4.52, 5.0, 13.04], [6.72, 3.19, 14.41], [4.44, 4.07, 15.61], [6.72, 5.02, 16.94], [4.48, 3.2, 18.22], [6.72, 4.1, 19.52], [4.48, 5.02, 20.83], [6.72, 3.19, 22.12], [4.48, 4.12, 23.41], [4.48, 6.87, 2.64], [6.72, 5.94, 3.94], [4.49, 7.78, 5.23], [6.72, 6.88, 6.53], [4.48, 5.96, 7.82], [6.72, 7.79, 9.1], [4.49, 6.87, 10.4], [6.72, 5.96, 11.66], [4.47, 7.74, 13.04], [6.72, 5.95, 14.39], [4.48, 6.82, 15.66], [6.72, 7.77, 16.94], [4.48, 5.94, 18.23], [6.72, 6.85, 19.52], [4.49, 7.77, 20.83], [6.72, 5.93, 22.12], [4.48, 6.87, 23.41], [8.96, 4.13, 2.64], [11.2, 3.2, 3.94], [8.96, 5.04, 5.23], [11.2, 4.13, 6.53], [8.97, 3.23, 7.83], [11.2, 5.03, 9.15], [8.99, 4.12, 10.43], [8.93, 5.0, 13.04], [11.2, 3.45, 12.67], [9.01, 4.07, 15.61], [11.21, 5.0, 16.92], [8.97, 3.2, 18.22], [11.2, 4.11, 19.53], [8.96, 5.02, 20.82], [11.2, 3.19, 22.11], [8.96, 4.12, 23.41], [8.96, 6.87, 2.64], [11.2, 5.95, 3.94], [8.96, 7.78, 5.23], [11.2, 6.87, 6.53], [8.97, 5.96, 7.82], [11.2, 7.81, 9.1], [8.95, 6.87, 10.4], [11.21, 6.02, 11.65], [8.98, 7.74, 13.04], [11.21, 5.91, 14.38], [8.97, 6.82, 15.66], [11.21, 7.77, 16.94], [8.96, 5.94, 18.23], [11.2, 6.84, 19.52], [8.96, 7.77, 20.83], [11.2, 5.94, 22.12], [8.96, 6.87, 23.41], [2.24, 0.54, 11.7]]}, "run_times": ["search for forms and paths on the learned potential PET-MAD, 15 runs (119 to 129 atoms): 1 to 4,774 s each on 8 vCPUs (AMD EPYC 9755).", "search for forms and paths on the learned potential PET-MAD, 2 runs (119 to 121 atoms): 1,099 to 5,108 s each on 16 vCPUs (AMD EPYC 9755, Intel Xeon Platinum 8259CL).", "force constants on the learned potential PET-MAD, from which DFT's optimiser starts, 12 runs (119 to 120 atoms): 39 to 135 s each on 8 vCPUs (AMD EPYC 9755).", "r²SCAN relaxations of forms, paths and saddles in the DFT code, 13 runs (119 to 120 atoms): 11 to 83 s each on one H100.", "r²SCAN single point, with a search for lower electronic states, in the DFT code, 26 runs (119 to 128 atoms): 27 to 59 s each on one H100.", "PBEsol stresses of the perfect crystal, for its lattice, in the DFT code (1 atoms): 4 s on 16 vCPUs (AMD EPYC).", "PBEsol single point, with a search for lower electronic states, in the DFT code, 10 runs (119 to 128 atoms): 13 to 29 s each on one H100.", "RPBE stresses of the perfect crystal, for its lattice, in the DFT code (1 atoms): 5 s on 16 vCPUs (AMD EPYC).", "RPBE single point, with a search for lower electronic states, in the DFT code, 10 runs (119 to 128 atoms): 14 to 31 s each on one H100.", "r²SCAN single point, with a search for lower electronic states, in the DFT code, 2 runs (120 to 128 atoms): 241 to 387 s each on 16 vCPUs (AMD EPYC).", "PBEsol single point, with a search for lower electronic states, in the DFT code, 2 runs (120 to 128 atoms): 88 to 232 s each on 16 vCPUs (AMD EPYC).", "RPBE single point, with a search for lower electronic states, in the DFT code, 2 runs (120 to 128 atoms): 81 to 228 s each on 16 vCPUs (AMD EPYC).", "r²SCAN relaxations of forms, paths and saddles in the DFT code, 7 runs (127 to 128 atoms): 242 to 853 s each on 8 vCPUs (AMD EPYC 9755)."]}